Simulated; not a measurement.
{"formula": "SrRh4As2", "space_group": "P4_2/mnm", "property": "relaxed structure and formation energy", "method": {"name": "r²SCAN", "program": "dft", "known_error": "On compounds other than oxides and halides in our tests, it missed measured formation enthalpies by 0.06 eV per atom and volumes by 1.6% on average. Its competing phases and elements may have used any of our builds. Put on one zero, their energies agreed within 0.13 meV per atom in nine of ten, but about one magnetic run in fifty ended in another state."}, "notes": ["A learned potential took the relaxation's first steps, and DFT finished it. No distortion of lower symmetry was looked for, except any that an order of spins or orbitals brings, so the crystal may be unstable against one.", "The hull is built from a list of measured and predicted phases of these elements, in the same method. Most of those were relaxed by a learned potential and then loosely by DFT, which in a few left the potential's cell as it was.", "In our tests the cohesive energies of 22 transition metals missed by 0.4 eV per atom on average, and a compound carries its elements' errors in proportion.", "The states at the Fermi level are averaged over about 0.1 eV.", "The formation energy is relative to fcc Sr (ferromagnetic in r²SCAN, unlike the real metal; the moments lower that metal by about 8 meV per Sr atom), fcc Rh and black As (not its usual form).", "Our list of phases has no other structure of this formula, so none was compared."], "structure": {"cell": {"a": 7.83, "c": 3.824}, "sites": [["Sr", "2a", 0, 0, 0], ["Rh", "8i", 0.1615, 0.5767, 0], ["As", "4f", 0.2711, 0.2711, 0]], "relaxed_in": "r²SCAN", "before_relaxation": {"source": "a calculated one from the Alexandria database", "space_group": "P4_2/mnm", "cell": {"a": 7.88, "c": 3.872}, "sites": [["Sr", "2a", 0, 0, 0], ["Rh", "8i", 0.1617, 0.5774, 0], ["As", "4f", 0.2707, 0.2707, 0]]}}, "values": {"formation_energy_eV_per_atom": -0.651, "energy_above_hull_meV_per_atom": 18, "cohesive_energy_eV_per_atom": 4.84, "band_gap_eV": 0.0, "states_at_fermi_level_per_eV_per_atom": 0.56, "unenhanced_sommerfeld_coefficient_mJ_per_K2_per_mol_of_atoms": 1.33, "density_g_per_cm3": 9.19, "volume_Å3_per_atom": 16.75, "magnetic_order": "none", "dimensions_of_bonding": 3, "is_polar": false, "nearest_neighbours_Å": {"Rh–As": 2.5, "Sr–As": 3.0}, "neighbours": {"Sr": "6 As (2 at 3.00 and 4 at 3.18 Å) [SrAs₆ octahedron, angles 74 to 106°]", "Rh": "3 As (2 at 2.50 and 1 at 2.54 Å) and 6 Rh (4 at 2.75, 1 at 2.80 and 1 at 2.90 Å)", "As": "6 Rh (4 at 2.50 and 2 at 2.54 Å) and 3 Sr (1 at 3.00 and 2 at 3.18 Å)"}, "shortest_distances_of_other_pairs_Å": {"Sr–Rh": 3.32, "Sr–Sr": 3.82}, "lowest_mixture_of_other_formulas": [{"formula": "Sr2Rh12As7", "space_group": "P-3", "share_of_atoms": 0.6, "formation_energy_eV_per_atom": -0.686, "structure_is_by_analogy": true}, {"formula": "SrRhAs", "space_group": "P2_13", "share_of_atoms": 0.257, "formation_energy_eV_per_atom": -0.998, "structure_is_from": "OQMD"}, {"formula": "Rh", "share_of_atoms": 0.143}], "energy_above_that_mixture_meV_per_atom": 18}, "notes_on_the_results": {"notes": ["Through its 6 As, Sr shares edges with 2 Sr and 12 Rh, and corners with 8 Sr (Sr–As–Sr 143°) and 12 Rh. Through its 3 As, Rh shares edges with 3 Sr and 1 Rh, and corners with 3 Sr and 13 Rh (Rh–As–Rh 66 to 147°).", "The relaxed crystal is itself among the listed phases, one from Alexandria.", "No lower state came from starting with parallel or opposed spins."]}, "run_times": {"relaxation_and_ground_state": ["The learned potential PET-MAD, first guess at the structure, which DFT may not use (14 atoms): 8 s on 4 vCPUs (Intel Xeon).", "r²SCAN single point, 7 runs (14 atoms): from 14 s (160 k-points, light settings) to 32 s (400 k-points) on 4 vCPUs (AMD EPYC), summing to 2.6 min.", "r²SCAN single point, 5 runs (spin-polarised, light settings): from 11 s (14 atoms, 160 k-points) to 22 s (28 atoms, 96 k-points) on 16 vCPUs (AMD EPYC), summing to 73 s.", "r²SCAN relaxation (14 atoms, 160 k-points, 5 steps): 11 s on 16 vCPUs (AMD EPYC).", "r²SCAN single point with band energies (14 atoms, 180 k-points, bands at 118 k-points): 11 s on 16 vCPUs (AMD EPYC).", "Together these used 36 vCPU-minutes."]}}